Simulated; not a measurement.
{"series": "Au adatoms on faces of Ag", "what_changes": "the face", "about": "These values are gathered from the members' own records, and the series may have further members that aren't given here. A pair of members is compared in the methods that have both. The methods disagree on it if two put it in opposite orders, each by more than any stated margin, and it's otherwise too close to tell if one is within that margin. Signs are counted likewise. A percentage is null where the mean size is within the margin. Agreement between methods doesn't show that they're right.", "quantities": [{"quantity": "barrier for hopping, in the easiest direction, in eV", "methods_and_checks": ["Plane-wave PAW in the DFT code. Sites and paths were searched on a learned potential that was corrected to each member's first method, and were converged in every semilocal one, while any hybrid's values are single points. A barrier for hopping is the highest saddle on the lowest route that was found from the adatom's lowest site to a copy of it, less that site's energy. On flat faces, mostly of metals, r²SCAN+rVV10's barriers have a median error of 26% against 87 measurements, which misses our mark of 20%."], "members": [{"member": "Ag(100)", "r²SCAN+rVV10": 0.656, "PBEsol": 0.68, "RPBE": 0.479}, {"member": "Ag(110)", "r²SCAN+rVV10": 0.377, "PBEsol": 0.411, "RPBE": 0.307}, {"member": "Ag(111)", "r²SCAN+rVV10": 0.08, "PBEsol": 0.089, "RPBE": 0.078}], "agreement": {"margin": 0.02, "all methods": {"on_each_member's_sign": {"agree": 3, "disagree": 0}, "on_each_pair's_order": {"agree": 3, "disagree": 0}}, "PBEsol against r²SCAN+rVV10": {"on_each_member's_sign": {"agree": 3, "disagree": 0}, "on_each_pair's_order": {"agree": 3, "disagree": 0}, "mean_difference": 0.0223, "mean_absolute_difference_as_percent_of_the_mean_size": 6.0, "mean_absolute_difference_in_changes_between_members_as_percent_of_their_mean_size": 4.3}, "RPBE against r²SCAN+rVV10": {"on_each_member's_sign": {"agree": 3, "disagree": 0}, "on_each_pair's_order": {"agree": 3, "disagree": 0}, "mean_difference": -0.083, "mean_absolute_difference_as_percent_of_the_mean_size": 22.4, "mean_absolute_difference_in_changes_between_members_as_percent_of_their_mean_size": 30.4}}}, {"quantity": "barrier for exchange with a surface atom, in eV", "methods_and_checks": ["Plane-wave PAW in the DFT code. Sites and paths were searched on a learned potential that was corrected to each member's first method, and were converged in every semilocal one, while any hybrid's values are single points. In an exchange the adatom takes a surface atom's place, and that atom becomes the adatom. On flat faces, mostly of metals, r²SCAN+rVV10's barriers have a median error of 26% against 87 measurements, which misses our mark of 20%."], "members": [{"member": "Ag(100)", "r²SCAN+rVV10": 0.596, "PBEsol": 0.642, "RPBE": 0.457}, {"member": "Ag(110)", "r²SCAN+rVV10": 0.276, "PBEsol": 0.322, "RPBE": 0.242}], "agreement": {"margin": 0.02, "all methods": {"on_each_member's_sign": {"agree": 2, "disagree": 0}, "on_each_pair's_order": {"agree": 1, "disagree": 0}}, "PBEsol against r²SCAN+rVV10": {"on_each_member's_sign": {"agree": 2, "disagree": 0}, "on_each_pair's_order": {"agree": 1, "disagree": 0}, "mean_difference": 0.046, "mean_absolute_difference_as_percent_of_the_mean_size": 10.6, "mean_absolute_difference_in_changes_between_members_as_percent_of_their_mean_size": 0.0}, "RPBE against r²SCAN+rVV10": {"on_each_member's_sign": {"agree": 2, "disagree": 0}, "on_each_pair's_order": {"agree": 1, "disagree": 0}, "mean_difference": -0.0865, "mean_absolute_difference_as_percent_of_the_mean_size": 19.8, "mean_absolute_difference_in_changes_between_members_as_percent_of_their_mean_size": 32.8}}}, {"quantity": "adsorption energy, in eV", "methods_and_checks": ["Plane-wave PAW in the DFT code. Sites and paths were searched on a learned potential that was corrected to each member's first method, and were converged in every semilocal one, while any hybrid's values are single points. An adsorption energy is from the clean slab and the free atom, and is negative where the atom binds. Against 26 measured adsorption energies of metal atoms, nearly all on metals, r²SCAN+rVV10's median error is 26% (0.53 eV; always guessing the measured median gives 15%), and it binds too strongly in 21. That misses our mark of 10%."], "members": [{"member": "Ag(100)", "r²SCAN+rVV10": -3.392, "PBEsol": -3.266, "RPBE": -2.321}, {"member": "Ag(110)", "r²SCAN+rVV10": -3.724, "PBEsol": -3.587, "RPBE": -2.517}, {"member": "Ag(111)", "r²SCAN+rVV10": -3.099, "PBEsol": -2.984, "RPBE": -2.129}], "agreement": {"margin": 0.02, "all methods": {"on_each_member's_sign": {"agree": 3, "disagree": 0}, "on_each_pair's_order": {"agree": 3, "disagree": 0}}, "PBEsol against r²SCAN+rVV10": {"on_each_member's_sign": {"agree": 3, "disagree": 0}, "on_each_pair's_order": {"agree": 3, "disagree": 0}, "mean_difference": 0.126, "mean_absolute_difference_as_percent_of_the_mean_size": 3.7, "mean_absolute_difference_in_changes_between_members_as_percent_of_their_mean_size": 3.5}, "RPBE against r²SCAN+rVV10": {"on_each_member's_sign": {"agree": 3, "disagree": 0}, "on_each_pair's_order": {"agree": 3, "disagree": 0}, "mean_difference": 1.08, "mean_absolute_difference_as_percent_of_the_mean_size": 31.8, "mean_absolute_difference_in_changes_between_members_as_percent_of_their_mean_size": 37.9}}}]}